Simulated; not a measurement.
{"formula": "Zn2FeCr3O8", "space_group": "R-3m", "property": "effective masses", "method": {"name": "r²SCAN+U without spin–orbit coupling or phonons, as the bare bands' conductivity masses, averaged over each edge's carriers at 300 K", "program": "The DFT code and BoltzTraP2 26.3.1"}, "notes": ["A carrier's mass is the harmonic mean over directions.", "The distance to the next band is the least at one k-point, among the states within 0.1 eV of the edge.", "The masses are averaged over magnetic domains.", "The moments are held in their order, which a real crystal may have lost at 300 K. Another order, even of nearly the same energy, can halve or double a heavy mass.", "Values are capped at 50 mₑ. A heavier mass is only rough, and the interpolation's noise can make it far too light.", "These masses can depend strongly on the U, and with the same U two codes differed by a quarter in one of our tests. Real carriers in such a crystal may hop as small polarons, which are left out.", "The remaining notes are on the crystal's structure and ground state.", "In our tests on oxides, the gap in r²SCAN with a U missed measured ones by 0.5 eV on average, and was about as often too wide as too narrow.", "r²SCAN+U can choose the wrong magnetic order, or give one to a crystal that really has none."], "caution": "Some of these results are doubtful; see the notes after them.", "structure": {"cell": {"a": 5.903, "c": 14.512}, "sites": [["Zn", "6c", 0, 0, 0.3755], ["Fe", "3a", 0, 0, 0], ["Cr", "9d", 0.5, 0, 0.5], ["O", "6c", 0, 0, 0.239], ["O", "18h", 0.1529, 0.8471, 0.0883]], "relaxed_in": "r²SCAN+U (U = 2.5 eV on Fe and 1 eV on Cr)", "starting_structure": "a calculated one from the Materials Project"}, "values": {"electron_mass_mₑ": 26, "electron_masses_by_direction_mₑ": {"in the ab plane": 20, "along c": "over 50"}, "electron_density_of_states_mass_mₑ": 17, "effective_density_of_conduction_states_at_300_K_per_cm3": 1.8e+21, "distance_to_the_next_conduction_band_of_its_spin_eV": 0.01, "hole_mass_mₑ": 4.1, "hole_masses_by_direction_mₑ": {"in the ab plane": 4.4, "along c": 3.6}, "hole_density_of_states_mass_mₑ": 6.3, "effective_density_of_valence_states_at_300_K_per_cm3": 3.9e+20, "distance_to_the_next_valence_band_of_its_spin_eV": 0.08}, "ground_state": {"method": "r²SCAN+U", "program": "dft", "energy_above_hull_meV_per_atom": 1, "magnetic_order": "antiferromagnetic"}, "notes_on_the_results": {"notes": ["Electrons: 19.5 mₑ in the ab plane and 73 along c, with a harmonic mean of 25.8. Their density-of-states mass, with all bands and valleys, is 17.1 mₑ. At the edge's own wavevector, the next band of its spin lies 0.08 eV higher. Among the states within 0.1 eV of the edge, that vertical distance falls to about 0.01 eV.", "The magnetic cell is twice as large as the crystal's primitive cell. That folds the bands, so the next band can be the same one, brought from another wavevector.", "The remaining notes are on the crystal's structure and ground state.", "In its magnetic order, a distortion strains the crystal by up to 0.2% and shifts atoms by up to 0.01 Å, which is averaged out in the structure that is given."], "on_the_method": {"known_error": "We have no test on magnets or on bands as narrow as its electrons' and holes', whose masses depend strongly on the functional and the U, and whose real carriers often hop as small polarons."}}, "run_times": {"this_property": ["r²SCAN+U single point with band energies, 5 runs (28 atoms, 150 k-points, spin-polarised): from 56 s (bands at 63 k-points) to 2.9 min (bands at 320 k-points) on 16 vCPUs (AMD EPYC), summing to 10 min.", "BoltzTraP2, band interpolation and Boltzmann transport (28 atoms, 18 bands, 388 irreducible k-points): 7 s on 4 vCPUs (AMD EPYC).", "Together these used 2.7 vCPU-hours."]}}